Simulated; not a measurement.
{"formula": "Ca3Zn9Al2", "space_group": "Immm", "property": "electric field gradients and quadrupole couplings", "method": {"name": "r²SCAN", "program": "dft", "known_error": "In our tests on 74 crystals, 83 quadrupole couplings of various elements lay typically 10% from the measured ones, and within 25% four times in five, though small ones can be far off."}, "notes": ["The gradients are for atoms at rest. Vzz is the tensor's principal value of largest size. A coupling is the size of eQVzz/h, for the isotope's tabulated quadrupole moment Q (Stone, IAEA, INDC(NDS)-0833, 2021). A site's number counts its element's sites in the structure's order."], "caution": "Some of these results are doubtful; see the notes after them.", "values": {"sites": {"Ca1": {"Vzz_1e21_V_per_m2": 1.82, "asymmetry": 0.21, "isotope": "43Ca", "quadrupole_coupling_size_MHz": 1.79, "highest_NQR_line_MHz": 0.383}, "Ca2": {"Vzz_1e21_V_per_m2": -1.11, "asymmetry": 0.49, "isotope": "43Ca", "quadrupole_coupling_size_MHz": 1.09, "highest_NQR_line_MHz": 0.228}, "Zn1": {"Vzz_1e21_V_per_m2": 1.83, "asymmetry": 0.91, "isotope": "67Zn", "quadrupole_coupling_size_MHz": 5.39, "highest_NQR_line_MHz": 1.45}, "Zn2": {"Vzz_1e21_V_per_m2": 2.93, "asymmetry": 0.57, "isotope": "67Zn", "quadrupole_coupling_size_MHz": 8.63, "highest_NQR_line_MHz": 2.45}, "Zn3": {"Vzz_1e21_V_per_m2": 2.97, "asymmetry": 0.73, "isotope": "67Zn", "quadrupole_coupling_size_MHz": 8.76, "highest_NQR_line_MHz": 2.42}, "Al": {"Vzz_1e21_V_per_m2": -1.22, "asymmetry": 0.67, "Vzz_axis": "along c", "isotope": "27Al", "quadrupole_coupling_size_MHz": 4.34, "highest_NQR_line_MHz": 1.21}}}, "structure": {"cell": {"a": 4.305, "b": 9.193, "c": 12.926}, "sites": [["Ca", "2a", 0, 0, 0], ["Ca", "4i", 0, 0, 0.2954], ["Zn", "2d", 0.5, 0, 0.5], ["Zn", "8l", 0, 0.2821, 0.1324], ["Zn", "8l", 0, 0.3587, 0.3355], ["Al", "4h", 0, 0.1935, 0.5]], "relaxed_in": "r²SCAN", "starting_structure": "a calculated one from the Alexandria database"}, "ground_state": {"method": "r²SCAN", "program": "dft", "energy_above_hull_meV_per_atom": 18, "magnetic_order": "none"}, "notes_on_the_results": {"notes": ["By Löwdin's projections, Al's p orbital along the axis of Vzz holds 1.14 electrons, and the two across it 1.06 each on average. These counts move charge from anions to cations, so they compare only between sites with like neighbours, and to about 0.03 electron. In our tests an imbalance of under 0.2 electron followed the gradient poorly.", "At Ca1, Ca2, Zn1, Zn2 and Zn3, a coarser mesh of k-points may change the gradient by up to a quarter, or by 0.04 × 10²¹ V/m² where it is small.", "Where the asymmetry is near 1, Vzz's sign and axis say little."]}, "run_times": {"this_property": ["r²SCAN single point with electric field gradients, 2 runs (14 atoms): 12 s (400 k-points) and 17 s (768 k-points) on 16 vCPUs (AMD EPYC).", "r²SCAN single point (14 atoms, 400 k-points): 18 s on 16 vCPUs (AMD EPYC).", "Together these used 13 vCPU-minutes."]}}